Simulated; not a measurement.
{"formula": "Co2Ni5Pt", "space_group": "Immm", "property": "magnetocrystalline anisotropy and orbital moments", "method": {"name": "r²SCAN with spin–orbit coupling, in the projected form, by second variation, summed by tetrahedra, without the spins' canting", "program": "dft", "known_error": "On 20 ferromagnetic metals in our tests, given their measured structures and orders, it had the measured easy direction for 16 and the anisotropy constant within a factor of two for 10, but another order can reverse its sign. r²SCAN has no unique form for spins that can tilt. On 60 random magnets with small cells, in the DFT code but with smearing, older PAW data and coarser k-meshes, the spin–orbit part in its multicollinear form, which we trust less, differed from the projected form's by a median of 21%, and had the other sign for 6."}, "notes": ["The anisotropy field is 2K/M, the magnetic hardness is √(K/μ₀M²), and the bound on the energy product is for a coercivity as large as that field.", "With so heavy an element, second variation can be a third off a self-consistent result.", "The anisotropy is for 0 K, and includes the dipolar energy. We haven't tested the orbital moments against measurements.", "An element's sites are numbered as they come in the structure.", "The remaining notes are on the crystal's structure and ground state.", "r²SCAN puts the magnetic metals Cr, Fe and Co too low in energy beside many of their compounds, so one that has been made can seem unstable, most of all where that element is among its competing phases.", "r²SCAN can give a metal moments that are too large, or that the real one lacks, and can choose the wrong order."], "structure": {"cell": {"a": 2.522, "b": 7.681, "c": 9.37}, "sites": [["Co", "4i", 0, 0, 0.2522], ["Ni", "2a", 0, 0, 0], ["Ni", "8l", 0, 0.272, 0.3688], ["Pt", "2d", 0.5, 0, 0.5]], "relaxed_in": "r²SCAN", "starting_structure": "a calculated one from the Alexandria database"}, "values": {"anisotropy_constant_MJ_per_m3": 2.46, "anisotropy_energy_meV_per_magnetic_atom": 0.2, "easy_axis": "c", "hard_axis": "b", "direction_is_clear_of_the_k_point_error": true, "anisotropy_field_T": 6.2, "magnetic_hardness_parameter": 1.77, "bound_on_the_energy_product_kJ_per_m3": 197, "spin_magnetisation_T": 1.0, "orbital_moments_μB": {"spins along c": {"Co": 0.087, "Ni1": 0.059, "Ni2": 0.043, "Pt": 0.086}, "spins along a": {"Co": 0.061, "Ni1": 0.068, "Ni2": 0.044, "Pt": 0.101}}}, "ground_state": {"method": "r²SCAN", "program": "dft", "energy_above_hull_meV_per_atom": 95, "magnetic_order": "ferromagnetic"}, "notes_on_the_results": {"notes": ["Spin–orbit coupling is added to the collinear state by second variation. In r²SCAN the spin moments within atomic spheres are Co 2.04, Ni1 0.78, Ni2 0.81, Pt 0.29 μB. The magnetic atoms are taken to be those of Co, Ni1 and Ni2.", "The easiest direction is c. Spins along a cost 0.199 meV per magnetic atom more, and along b, the hardest, 0.298. The barrier between the first two is K = 2.46 MJ/m³, to within about 0.05 from the k-points and how they are summed.", "In meV per magnetic atom, the energy along a less that along c is made of +0.203 from spin–orbit coupling in second variation with smearing, +0.001 from removing the smearing and −0.005 from the dipolar fields between the atoms (without a sample's shape). Half the change in each element's spin–orbit energy is Co +0.026, Ni +0.012, Pt +0.171. That splits what two elements cause together equally between them, and would add up to the first part if second order were exact.", "Orbital moments are means over a site's atoms, projected on orthogonalised (Löwdin) atomic orbitals, in second variation, and positive where parallel to the atom's spin.", "The dipolar part is summed over the spin density of the run without spin–orbit coupling. It leaves out each atom's field on itself, taking an atom to be all the points that lie nearest to it.", "In its projected form, r²SCAN sees the spin density only along the direction that is being tested, so a tilt of the spins away from that direction has no exchange field. Symmetry lets the spins cant when they lie along some of these directions. The projected form leaves out the energy of that canting, which can exceed the whole anisotropy, and reverse its sign.", "The finest k-mesh has 14,580 points. The directions' energies are summed on it by tetrahedra, which have no smearing but converge more slowly with the k-mesh. The density, the spin and orbital moments and the elements' shares have a Gaussian smearing of 0.1 eV. The PAW data and the cutoff, of 627 eV, are the defaults of the DFT code."]}, "run_times": {"this_property": ["r²SCAN single point (8 atoms, 540 k-points, spin-polarised): 21 s on 8 vCPUs (Intel Xeon).", "NumPy and SciPy, dipolar sum over the spin density: 2 s on 8 vCPUs (Intel Xeon).", "r²SCAN single point with force-theorem magnetic anisotropy, continued from the converged state, 2 runs (8 atoms, 540 k-points, spin-polarised): 3.2 min (4,320-point k-mesh for the non-self-consistent bands) and 7.9 min (14,580-point k-mesh for the non-self-consistent bands) on 8 vCPUs (Intel Xeon).", "Together these used 92 vCPU-minutes."]}}